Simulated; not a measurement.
{"formula": "SrTaF7", "space_group": "P2_1/m", "property": "electronic permittivity and Born charges", "method": {"name": "HSE06 perturbation theory, with the ions held, on the structure from r²SCAN", "program": "dft", "known_error": "In our tests of HSE06 on 19 crystals without moments, the electronic permittivity was typically 2% from the measured one, and at worst 35% too low."}, "notes": ["The indices and the reflectance, at normal incidence, hold well below the gap and above the vibrations, and the polarisability is by Clausius and Mossotti's relation. A single permittivity is a mean over directions, and the single index and the reflectance follow from the mean electronic permittivity. The principal indices are listed lowest first, and the birefringence is their spread.", "Tensors have x along a and y in the plane of a and b, and a Born tensor is that of the atom at its site's listed position, with a row for each direction of the field. An element's sites are numbered in the structure's order.", "The structure's stability wasn't tested in HSE06.", "The values leave out spin–orbit coupling.", "The remaining notes are on the crystal's structure and ground state.", "The gap of a halide in r²SCAN is typically 25 to 35% too narrow, by our tests."], "structure": {"cell": {"a": 4.874, "b": 7.219, "c": 6.717, "beta": 94.31}, "sites": [["Sr", "2e", 0.0314, 0.25, 0.3168], ["Ta", "2e", 0.4644, 0.25, 0.7817], ["F", "2e", 0.1667, 0.25, 0.9541], ["F", "2e", 0.5839, 0.25, 0.5054], ["F", "2e", 0.6486, 0.25, 0.0518], ["F", "4f", 0.1925, 0.0758, 0.6412], ["F", "4f", 0.3235, 0.5266, 0.2153]], "relaxed_in": "r²SCAN", "starting_structure": "a calculated one from the Materials Project"}, "values": {"electronic_permittivity": 2.31, "refractive_index": 1.52, "principal_refractive_indices": [1.512, 1.512, 1.536], "birefringence": 0.024, "reflectance_below_the_gap": 0.043, "electronic_polarisability_Å3_per_formula_unit": 8.55, "electronic_permittivity_tensor": [[2.3, 0, 0.02], [0, 2.29, 0], [0.02, 0, 2.35]], "born_charges_e": [{"site": "Sr", "mean": 2.71, "tensor": [[2.66, 0, -0.04], [0, 2.69, 0], [0.09, 0, 2.79]]}, {"site": "Ta", "mean": 5.12, "tensor": [[5.05, 0, 0.23], [0, 4.97, 0], [0.09, 0, 5.32]]}, {"site": "F1", "mean": -1.09, "tensor": [[-1.37, 0, 0.61], [0, -0.57, 0], [0.68, 0, -1.31]]}, {"site": "F2", "mean": -1.13, "tensor": [[-1.03, 0, 0.47], [0, -0.66, 0], [0.46, 0, -1.69]]}, {"site": "F3", "mean": -1.13, "tensor": [[-0.95, 0, -0.61], [0, -0.63, 0], [-0.6, 0, -1.82]]}, {"site": "F4", "mean": -1.16, "tensor": [[-1.17, -0.49, -0.38], [-0.49, -1.28, -0.28], [-0.35, -0.23, -1.02]]}, {"site": "F5", "mean": -1.08, "tensor": [[-1.02, -0.67, 0.05], [-0.67, -1.62, 0.05], [-0.01, -0.04, -0.62]]}]}, "ground_state": {"method": "r²SCAN", "program": "dft", "energy_above_hull_meV_per_atom": 0, "magnetic_order": "none"}, "run_times": {"this_property": ["HSE06 single point (18 atoms, 12 k-points): 41 s on 16 vCPUs (AMD EPYC).", "HSE06 DFPT permittivity and Born charges with their ground state (18 atoms, 12 k-points): 5.3 min on 16 vCPUs (Intel Xeon).", "Together these used 95 vCPU-minutes."]}}